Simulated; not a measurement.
{"subject": "Diffusion of one Cu adatom at a B step (with a triangular microfacet), with Sn in every second site of its edge, of Cu(111)", "series": ["Cu adatoms at a B step (with a triangular microfacet) of Cu(111), with a solute in its edge, in which the solute changes"], "substrate": "The cell has Cu₉₄Sn₂ and one adatom, in 10.07 × 11.81 Å at 90°, and is 24.2 Å high. It was cut from the fcc crystal (a = 3.561 Å in r²SCAN+rVV10), with close-packed rows along x, and its lowest 48 atoms are held. The slab is the vicinal (3 3 2) face, whose straight steps have no kinks and lie only five or six rows apart. The added element's arrangement is a chosen model, and wasn't compared with others, such as mixed, clustered or misfitted ones. The clean slab was relaxed in each semilocal method, also from one random shake, which found nothing lower by over 0.02 eV. No other reconstruction was tried, whatever the real face does.", "method": {"r²SCAN+rVV10": "Plane-wave PAW in the DFT code, with a cutoff of 450 eV (the middle of a smooth one), 3 × 3 k-points centred on Γ, Gaussian smearing of 0.15 eV extrapolated to zero, and a dipole correction. Sites and saddles were run without spin, unless a test of each found a lower magnetic state. Each site and saddle is converged to 0.03 eV/Å on DFT's own forces, and each saddle's DFT curvature along its path is negative or nearly zero, unless a doubt says otherwise. Forces had an SCF tolerance of 1e-6 eV an atom, which is looser than the default. Each energy had the default, and the program's search for lower electronic states.", "PBEsol": "Converged in the same way at its own lattice constant (+0.1%), with a cutoff of 420 eV. Its points began at r²SCAN+rVV10's, and it had no search of its own for other sites or paths.", "RPBE": "Converged in the same way at its own lattice constant (+3.2%), with a cutoff of 420 eV. Its points began at r²SCAN+rVV10's, and it had no search of its own for other sites or paths.", "search": "The learned potential PET-MAD-S v1.6.0, corrected to this case's 36 r²SCAN+rVV10 points, proposed the structures. From 24 unlike places it found 7 sites and traced 6 paths between sites, and 3 exchanges with one surface atom, of which DFT followed the lowest if it came within about 0.6 eV of the hops. Every energy here is DFT's, but which sites a saddle joins, and the stability of each point in other directions, rest on that corrected potential.", "left_out": "The energies have no zero-point or thermal part, and no spin–orbit coupling. The cell is neutral, and the surface has no defects but those named."}, "known_errors": ["Against 5 measured barriers along steps, r²SCAN+rVV10's median error is 35% (0.27 eV), and against 10 measured Ehrlich–Schwoebel barriers it is 0.15 eV (120% of their mean size), with 0.68 eV the worst. PBEsol's are 39% and 136%, and RPBE's 30% and 98%. Always guessing the median measured value would err by 18% and 0.05 eV (44%), so both miss our marks. It was noticed afterwards that one measured descent probably counts from a trap at the step's brink. Counted so, r²SCAN+rVV10's median error falls to 0.10 eV (85%), which still misses. Real steps have kinks, at which descent can be easier. On flat faces, mostly of metals, r²SCAN+rVV10's barriers have a median error of 26% against 87 measurements, which misses our mark of 20%.", "Against 26 measured adsorption energies of metal atoms, nearly all on metals, r²SCAN+rVV10's median error is 26% (0.53 eV; always guessing the measured median gives 15%), and it binds too strongly in 21. That misses our mark of 10%.", "A harder search from other starts, begun on another potential, was made for 7 random cases of this sort (1 slower one had not ended, and may do worse). It changed none of 27 barriers by over 0.03 eV, and 1 more had a value in only one of the searches. Rearranged structures are only met by chance, and it met one over 0.1 eV below the usual search's lowest in none of those cases.", "In 4 random cases at steps, one more layer with a finer k-mesh and more vacuum changed barriers by a mean of 0.02 eV (4% of their mean size) and at most 0.05 eV, and adsorption energies by a mean of 0.01 eV (1% or less of their mean size) and at most 0.01 eV. It changed one case's Ehrlich–Schwoebel barriers by more, from +0.09 to -0.06 eV by a hop, and from -0.07 to -0.16 by exchange. Wider terraces weren't tried. "], "meanings": "An adsorption energy is from the clean slab and the free atom, and is negative where the atom binds. The terrace's hop runs along the step, between the first and second rows behind the edge's own. A barrier for descending counts from the lowest site at the brink, or from the terrace's if the brink has none. An Ehrlich–Schwoebel barrier is the descent's saddle less that of the terrace's hop. In an exchange the adatom takes the place of an atom of the edge, and pushes it out to the step's foot. Exchange on the terrace and along the foot isn't covered, though on some (100) faces it is the terrace's easier move.", "doubts": ["Some of these results are doubtful; see the notes after them."], "energies_eV": {"barrier for hopping on the terrace": {"r²SCAN+rVV10": 0.077, "PBEsol": 0.075, "RPBE": 0.079}, "barrier for hopping along the step's foot": {"r²SCAN+rVV10": 0.36, "PBEsol": 0.378, "RPBE": 0.299}, "barrier for descending by a hop": {"r²SCAN+rVV10": 0.648, "PBEsol": 0.644, "RPBE": 0.506}, "Ehrlich–Schwoebel barrier, by a hop": {"r²SCAN+rVV10": 0.658, "PBEsol": 0.621, "RPBE": 0.486}, "barrier for descending by exchange": {"r²SCAN+rVV10": 0.067, "PBEsol": 0.066, "RPBE": 0.088}, "Ehrlich–Schwoebel barrier, by exchange": {"r²SCAN+rVV10": 0.077, "PBEsol": 0.043, "RPBE": 0.068}, "energy at the step's foot, from the terrace": {"r²SCAN+rVV10": -0.582, "PBEsol": -0.587, "RPBE": -0.404}, "adsorption energy at the step's foot": {"r²SCAN+rVV10": -3.731, "PBEsol": -3.675, "RPBE": -2.709}, "adsorption energy in the rearranged structure": {"r²SCAN+rVV10": -3.772}}, "agreement_between_methods": ["The barrier for hopping along the step's foot spans 0.079 eV among these 3 methods, or 23% of their mean size.", "The adsorption energy at the step's foot spans 1.022 eV among these 3 methods, or 30% of their mean size.", "Of descent by a hop and descent by exchange, descent by exchange is lower in r²SCAN+rVV10, PBEsol and RPBE.", "They agree on the sign of each energy that more than one of them gives."], "rates_per_second": {"about": "At 25, 100, 250 and 400 °C, for crossing one copy of that saddle from the site that its barrier counts from, by transition-state theory with no tunnelling or recrossing. Every method takes r²SCAN+rVV10's prefactors, which treat the adatom alone, on a held slab, as a quantum harmonic oscillator. The prefactors haven't been checked against measurements, and an error of 0.1 eV in a barrier changes a rate 49-fold at 25 °C and 5.6-fold at 400 °C.", "hopping on the terrace": {"prefactor": "2.0e12, 2.0e12, 2.0e12, 2.0e12 (from vibrations of 2.6, 2.8 and 5.8 THz at the site, and 3.6 and 5.9 THz across the saddle)", "note": "The barrier is under 3 kT from 25 °C in r²SCAN+rVV10 and PBEsol, and from 100 °C in RPBE. The motion is then no longer by separate hops, and the rate is only a scale.", "r²SCAN+rVV10": "1.0e11, 1.8e11, 3.7e11, 5.4e11", "PBEsol": "1.1e11, 2.0e11, 3.8e11, 5.6e11", "RPBE": "9.4e10, 1.7e11, 3.5e11, 5.2e11", "fastest_over_slowest": "1.2, 1.1, 1.1, 1.1"}, "hopping along the step's foot": {"prefactor": "2.7e12, 2.7e12, 2.7e12, 2.7e12 (from vibrations of 2.9, 4.5 and 5.1 THz at the site, and 4.1 and 6.0 THz across the saddle)", "r²SCAN+rVV10": "2.2e6, 3.7e7, 9.2e8, 5.5e9", "PBEsol": "1.1e6, 2.1e7, 6.2e8, 4.0e9", "RPBE": "2.4e7, 2.5e8, 3.6e9, 1.6e10", "fastest_over_slowest": "22, 12, 5.8, 3.9"}, "descending by a hop": {"prefactor": "2.8e12, 2.8e12, 2.8e12, 2.8e12 (from vibrations of 2.6, 2.7 and 5.7 THz at the site, and 2.5 and 5.7 THz across the saddle)", "r²SCAN+rVV10": "3.1e1, 4.9e3, 1.6e6, 3.9e7", "PBEsol": "3.6e1, 5.6e3, 1.7e6, 4.2e7", "RPBE": "7.8e3, 4.1e5, 3.7e7, 4.5e8", "fastest_over_slowest": "2.5e2, 83, 23, 12"}, "descending by exchange": {"prefactor": "2.0e12, 2.0e12, 2.0e12, 2.0e12 (assumed to be that for hopping on the terrace, so these rates may be tenfold off or more)", "note": "The barrier is under 3 kT from 25 °C in r²SCAN+rVV10 and PBEsol, and from 100 °C in RPBE. The motion is then no longer by separate hops, and the rate is only a scale.", "r²SCAN+rVV10": "1.5e11, 2.5e11, 4.6e11, 6.4e11", "PBEsol": "1.6e11, 2.6e11, 4.7e11, 6.5e11", "RPBE": "6.6e10, 1.3e11, 2.9e11, 4.4e11", "fastest_over_slowest": "2.4, 2, 1.6, 1.5"}}, "sites_and_saddles_in_r²SCAN+rVV10": {"terrace site": {"nearest_neighbours_A": "1 Cu at 2.33, 2 Cu at 2.36", "distance_beyond_the_edge's_row_A": -2.95, "height_over_the_edge's_row_A": 1.87, "most_displaced_atom_of_the_slab": "Cu, by 0.05 Å", "adatom's_Bader_charge_e": 0.05, "adatom's_Hirshfeld_moment_muB": 0.0, "change_in_the_work_function_eV": -0.29, "atoms_around_the_adatom_A": "Cu 0.00 0.00 0.00; Cu 0.00 -1.06 -2.07; Cu 1.28 1.10 -1.65; Cu -1.28 1.10 -1.65; Cu 2.51 -1.03 -2.01; Cu -2.51 -1.03 -2.01; Cu 0.00 3.23 -1.31; Cu 1.26 0.07 -3.92; Cu -1.26 0.07 -3.92; Cu 1.26 -3.17 -2.41; Cu -1.26 -3.17 -2.41; Cu 0.00 2.23 -3.55"}, "saddle on the terrace": {"energy_over_the_terrace_site_eV": 0.077, "nearest_neighbours_A": "1 Cu at 2.28, 1 Cu at 2.30, 1 Cu at 2.66", "distance_beyond_the_edge's_row_A": -3.23, "height_over_the_edge's_row_A": 1.85, "most_displaced_atom_of_the_slab": "Cu, by 0.13 Å", "adatom's_Bader_charge_e": 0.05, "adatom's_Hirshfeld_moment_muB": 0.0, "change_in_the_work_function_eV": -0.27, "adatom's_rough_share_of_the_motion_along_the_path": 0.98, "atoms_around_the_adatom_A": "Cu 0.00 0.00 0.00; Cu -0.60 -0.81 -2.05; Cu 0.75 1.43 -1.64; Cu -1.77 1.31 -1.49; Cu 1.90 -0.75 -1.87; Cu -3.09 -0.77 -1.96; Cu 0.69 -2.90 -2.33; Sn -0.55 3.70 -0.86; Cu 3.22 1.37 -1.58; Cu 0.69 0.34 -3.86; Cu -1.84 -2.91 -2.35"}, "site at the brink": {"energy_over_the_terrace_site_eV": 0.087, "nearest_neighbours_A": "2 Cu at 2.35, 1 Cu at 2.36", "distance_beyond_the_edge's_row_A": -1.41, "height_over_the_edge's_row_A": 1.84, "most_displaced_atom_of_the_slab": "Cu, by 0.05 Å", "adatom's_Bader_charge_e": 0.06, "adatom's_Hirshfeld_moment_muB": 0.0, "change_in_the_work_function_eV": -0.32, "atoms_around_the_adatom_A": "Cu 0.00 0.00 0.00; Cu -1.28 -0.45 -1.92; Cu 1.28 -0.45 -1.92; Cu 0.00 1.76 -1.57; Sn -2.52 1.86 -1.15; Sn 2.53 1.86 -1.15; Cu 0.00 -2.55 -2.25; Cu 0.00 0.72 -3.81"}, "saddle of the descent by a hop": {"energy_over_the_terrace_site_eV": 0.734, "nearest_neighbours_A": "1 Cu at 2.25, 1 Sn at 2.57", "distance_beyond_the_edge's_row_A": 0.83, "height_over_the_edge's_row_A": 1.87, "most_displaced_atom_of_the_slab": "Cu, by 0.14 Å", "adatom's_Bader_charge_e": 0.06, "adatom's_Hirshfeld_moment_muB": 0.0, "change_in_the_work_function_eV": -0.41, "adatom's_rough_share_of_the_motion_along_the_path": 0.98, "atoms_around_the_adatom_A": "Cu 0.00 0.00 0.00; Cu 0.53 -0.53 -2.12; Sn -2.03 -0.30 -1.54; Sn 2.99 -0.31 -1.53; Cu -0.76 -2.65 -2.33; Cu -0.76 0.70 -3.81; Cu 1.76 -2.66 -2.34"}, "saddle of the descent by exchange": {"energy_over_the_terrace_site_eV": 0.154, "nearest_neighbours_A": "1 Cu at 2.31, 1 Cu at 2.37, 1 Cu at 2.38", "distance_beyond_the_edge's_row_A": -0.99, "height_over_the_edge's_row_A": 1.65, "most_displaced_atom_of_the_slab": "Cu, by 0.55 Å", "adatom's_Bader_charge_e": 0.03, "adatom's_Hirshfeld_moment_muB": 0.0, "change_in_the_work_function_eV": -0.23, "adatom's_rough_share_of_the_motion_along_the_path": 0.23, "atoms_around_the_adatom_A": "Cu 0.00 0.00 0.00; Cu 0.01 1.81 -1.44; Cu -1.25 -0.92 -1.80; Cu 1.27 -0.92 -1.79; Sn -2.48 1.36 -1.03; Sn 2.50 1.36 -1.03; Cu 0.01 0.30 -3.63; Cu 0.01 -3.02 -2.16"}, "site at the step's foot": {"energy_over_the_terrace_site_eV": -0.582, "nearest_neighbours_A": "1 Cu at 2.38, 1 Cu at 2.40, 1 Cu at 2.45, 1 Cu at 2.49, 1 Sn at 2.61", "distance_beyond_the_edge's_row_A": 2.24, "height_over_the_edge's_row_A": -0.11, "most_displaced_atom_of_the_slab": "Sn, by 0.16 Å", "adatom's_Bader_charge_e": 0.01, "adatom's_Hirshfeld_moment_muB": 0.0, "change_in_the_work_function_eV": -0.08, "atoms_around_the_adatom_A": "Cu 0.00 0.00 0.00; Cu -1.16 1.11 -1.76; Cu 0.13 -1.07 -2.14; Cu 1.39 1.08 -1.71; Cu -1.11 -2.21 -0.25; Sn 1.43 -2.17 0.24; Cu -2.38 -1.04 -2.06; Cu 0.13 3.18 -1.33; Cu 2.65 -1.05 -2.06; Cu -1.13 -0.02 -4.01; Cu -3.66 1.08 -1.72; Sn -3.63 -2.09 0.13"}, "saddle along the step's foot": {"energy_over_the_terrace_site_eV": -0.222, "nearest_neighbours_A": "1 Cu at 2.35, 1 Cu at 2.42, 1 Cu at 2.43, 1 Sn at 2.48", "distance_beyond_the_edge's_row_A": 1.74, "height_over_the_edge's_row_A": -0.13, "most_displaced_atom_of_the_slab": "Sn, by 1.02 Å, with its neighbours 1 Cu at 2.48, 2 Cu at 2.55, 2 Cu at 2.67 Å", "adatom's_Bader_charge_e": -0.02, "adatom's_Hirshfeld_moment_muB": 0.0, "change_in_the_work_function_eV": -0.1, "adatom's_rough_share_of_the_motion_along_the_path": 0.8, "atoms_around_the_adatom_A": "Cu 0.00 0.00 0.00; Cu 0.00 1.63 -1.69; Cu 1.25 -0.55 -2.01; Cu -1.25 -0.55 -2.00; Sn 0.00 -2.30 0.94; Cu 2.36 -1.70 -0.15; Cu -2.37 -1.70 -0.15; Cu 2.50 1.55 -1.59; Cu -2.50 1.55 -1.59; Cu 0.00 -2.72 -2.33; Cu 0.00 0.48 -3.92; Cu 1.27 3.69 -1.26; Cu -1.27 3.69 -1.26; Cu 1.29 -3.95 -0.52; Cu -1.29 -3.95 -0.52"}, "rearranged structure": {"energy_over_the_terrace_site_eV": -0.623, "nearest_neighbours_A": "1 Cu at 2.43, 1 Cu at 2.46, 2 Cu at 2.48, 2 Cu at 2.49, 1 Cu at 2.54, 1 Sn at 2.65", "distance_beyond_the_edge's_row_A": -0.02, "height_over_the_edge's_row_A": 0.0, "most_displaced_atom_of_the_slab": "Sn, by 2.44 Å, with its neighbours 1 Cu at 2.63, 2 Cu at 2.64, 1 Cu at 2.65, 1 Cu at 2.70 Å", "adatom's_Bader_charge_e": -0.08, "adatom's_Hirshfeld_moment_muB": 0.0, "change_in_the_work_function_eV": -0.04, "atoms_around_the_adatom_A": "Cu 0.00 0.00 0.00; Cu 0.00 -0.99 -2.22; Cu -2.46 0.01 -0.01; Cu -1.25 -2.11 -0.34; Cu 2.48 0.00 0.04; Cu -1.25 1.21 -1.78; Cu 1.25 -2.12 -0.34; Cu 1.26 1.17 -1.88; Sn 1.24 2.27 0.59; Cu -2.51 -0.97 -2.22; Cu 2.52 -0.99 -2.22; Cu -0.02 3.35 -1.45"}}, "clean_surface": {"work_function_eV": {"r²SCAN+rVV10": 4.78, "PBEsol": 4.74, "RPBE": 4.45}}, "free_atom": {"moment_muB": {"r²SCAN+rVV10": 1.0, "PBEsol": 1.0, "RPBE": 1.0}}, "notes_on_the_results": {"doubts": ["The search met a structure in which the atom has gone beneath the surface, or displaced or reacted with its atoms, and which is 0.04 eV lower in r²SCAN+rVV10. So any barriers are those of a metastable adatom, and the barrier to that structure, which wasn't calculated, may be lower."]}, "run_times": ["r²SCAN+rVV10 relaxation of a bulk metal in the DFT code (1 atoms): 8 s on 8 vCPUs (AMD EPYC).", "r²SCAN+rVV10 relaxation of a clean slab (96 atoms): 872 s on 16 vCPUs (AMD EPYC).", "search for sites and paths on the learned potential PET-MAD-S v1.6.0 (97 atoms): 911 s on 8 vCPUs (AMD EPYC).", "r²SCAN+rVV10 single points that steer the search in the DFT code, 6 runs (97 atoms): 72 to 258 s each on 16 vCPUs (AMD EPYC).", "search for sites and paths on the learned potential PET-MAD-S v1.6.0, corrected to the DFT points so far, 5 runs (97 atoms): 356 to 1,035 s each on 8 vCPUs (AMD EPYC, Intel Xeon).", "r²SCAN+rVV10 points that settle a minimum, and its search for lower states, in the DFT code, 5 runs (97 atoms): 856 to 1,267 s each on 16 vCPUs (AMD EPYC).", "r²SCAN+rVV10 points that settle a saddle, and its search for lower states, in the DFT code, 6 runs (97 atoms): 946 to 1,295 s each on 16 vCPUs (AMD EPYC).", "r²SCAN+rVV10 single point of a clean slab, with the search for lower states, in the DFT code (96 atoms): 951 s on 16 vCPUs (AMD EPYC).", "r²SCAN+rVV10 states of a free atom in the DFT code (1 atoms): 31 s on 8 vCPUs (AMD EPYC).", "r²SCAN+rVV10 single points for the adatom's vibrations in the DFT code, 6 runs (97 atoms): 306 to 424 s each on 16 vCPUs (AMD EPYC, Intel Xeon).", "PBEsol relaxation of a bulk metal in the DFT code (1 atoms): 7 s on 8 vCPUs (AMD EPYC).", "PBEsol relaxation of a clean slab, 2 runs (96 atoms): 75 to 530 s each on 16 vCPUs (AMD EPYC, Intel Xeon).", "PBEsol single point of a clean slab, with the search for lower states, in the DFT code (96 atoms): 361 s on 16 vCPUs (AMD EPYC).", "PBEsol states of a free atom in the DFT code (1 atoms): 11 s on 8 vCPUs (AMD EPYC).", "PBEsol points that settle a minimum, and its search for lower states, in the DFT code, 3 runs (97 atoms): 364 to 782 s each on 16 vCPUs (AMD EPYC).", "PBEsol points that settle a saddle, and its search for lower states, in the DFT code, 6 runs (97 atoms): 408 to 687 s each on 16 vCPUs (AMD EPYC).", "RPBE relaxation of a bulk metal in the DFT code (1 atoms): 6 s on 8 vCPUs (AMD EPYC).", "RPBE relaxation of a clean slab, 2 runs (96 atoms): 78 to 704 s each on 16 vCPUs (AMD EPYC).", "RPBE single point of a clean slab, with the search for lower states, in the DFT code (96 atoms): 654 s on 16 vCPUs (AMD EPYC).", "RPBE states of a free atom in the DFT code (1 atoms): 11 s on 8 vCPUs (AMD EPYC).", "RPBE points that settle a minimum, and its search for lower states, in the DFT code, 3 runs (97 atoms): 480 to 549 s each on 16 vCPUs (AMD EPYC).", "RPBE points that settle a saddle, and its search for lower states, in the DFT code, 6 runs (97 atoms): 519 to 668 s each on 16 vCPUs (AMD EPYC)."]}